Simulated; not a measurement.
{"formula": "KHgUBr6", "space_group": "P-31c", "property": "magnetic ground state among collinear orders", "method": {"name": "r²SCAN+U (U = 1 eV on uranium)", "program": "dft", "known_error": "On oxides and halides of Ce and uranium we have tested it on only two measured magnets, which are too few to give its error."}, "notes": ["The moments are spins alone, and a site's is that within a sphere whose radius is about 0.4 of its atom's shortest bond.", "The values with spin–orbit coupling rest on a further run, with no atom moved and the spins started along c. All the others leave it out. A small change in an actinide's spin doesn't show that the coupling matters little.", "The moments on uranium are the spins alone, without the orbital moment, which opposes the spin and is usually as large or larger. The real moments on uranium, and their order, may be quite different, or they may vanish.", "In our tests on UO₂, CeO₂ and CeF₃, the gap in r²SCAN+U was about 1 to 3 eV too narrow (against the measured gaps in Chen and Kaltsoyannis, J. Phys. Chem. C 126, 11426, 2022; Lukens et al., Chemical Science, 2023; and Itoh et al., Journal of Luminescence, 2009).", "With spin–orbit coupling a gap in r²SCAN+U is usually too narrow, so it needn't be nearer the real one than the gap without."], "caution": "Some of these results are doubtful; see the notes after them.", "values": {"magnetic_order": "antiferromagnetic", "kind_of_order_is_decided_in_this_method": true, "net_moment_μB_per_formula_unit": 0.0, "site_moments_μB": {"U": [1.36, -1.36], "Br": [0.05, -0.05]}, "with_spin_orbit": {"sizes_of_spin_moments_μB": {"U": 1.22}}, "without_it_on_the_same_k_points": {"sizes_of_spin_moments_μB": {"U": 1.36}}, "list_of_orders": [{"order": "the ground state's order (spins opposed in 1/3 of the U–U pairs at 8.15 Å)", "energy_meV_per_magnetic_atom": -3.8}, {"order": "spins opposed in half of the U–U pairs at 8.15 Å", "energy_meV_per_magnetic_atom": -2.6}, {"order": "spins opposed in all of the U–U pairs at 8.15 Å", "energy_meV_per_magnetic_atom": -2.3}, {"order": "spins opposed in 2/3 of the U–U pairs at 8.15 Å", "energy_meV_per_magnetic_atom": -1.5}, {"order": "parallel spins", "energy_meV_per_magnetic_atom": 0}]}, "structure": {"cell": {"a": 8.155, "c": 13.298}, "sites": [["K", "2c", "1/3", "2/3", 0.25], ["Hg", "2b", 0, 0, 0], ["U", "2d", "2/3", "1/3", 0.25], ["Br", "12i", 0.0594, 0.3984, 0.6324]], "relaxed_in": "r²SCAN+U (U = 1 eV on uranium)", "starting_structure": "a calculated one from the Alexandria database"}, "ground_state": {"method": "r²SCAN+U", "program": "dft", "energy_above_hull_meV_per_atom": 132}, "notes_on_the_results": {"notes": ["By their coarse meshes of k-points, the list's energies can be several meV off.", "Spins are opposed in half of the U–U pairs at 8.15 Å and in all at 11.53 Å. The spins form (100) layers 2.4 to 4.7 Å apart, two up and two down. With its spins parallel, the net moment is 1.00 μB per formula unit, which counts the spin outside the spheres too.", "This is the lowest state found from 11 collinear starts. The list's distances and energies, per U, are from rougher runs with fewer k-points, on the structure relaxed from parallel spins. With the full k-points, and relaxed only where that promised a gain, this state lies 3.8 meV per U below parallel spins. Relaxing this order promised next to no gain, so its structure is the one to which the parallel start relaxed. The list leaves out the state without moments, which lies at +960.", "The electrons with a U may settle in several states, and this is the lowest that a search found in this cell.", "The ground state's band edges weren't searched for again with spin–orbit coupling, so its gap with that may be too wide."]}}